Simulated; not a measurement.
{"fragment": "MoCl4", "formula": "MoCl4", "covered_by": "Mo*, 24 in the cell, or 17.7 a nm²", "face": "Mo₃Si(110)", "about": "Part of a network of reactions for the thermal atomic layer deposition of Mo3Si on itself. The slab was cut from the crystal at rev-vdW-DF2's lattice (a = 4.891 Å), and is 6.7 Å thick, with its lowest 44% of atoms held and Si outermost. In rev-vdW-DF2 it had the lowest surface energy of 15 endings of 5 low-index faces that aren't polar, each in its smallest cell, at chemical potentials midway between those of the film's equilibria with its two neighbouring solids. In rev-vdW-DF2's tests of this slab with Cl, CO and an adatom, a finer k-mesh than the energies' moved an energy of adsorption by up to 0.008 eV (0.5%), a wider cell (where the site was the same) by 0.005 eV (0.3%), and more held layers by 0.05 eV (3.1%), where the percentages are of those energies' mean size.", "method": "Plane-wave PAW DFT in our DFT code. rev-vdW-DF2 made the structures and vibrations, from starts that learned potentials proposed, and r²SCAN+rVV10, optB88-vdW and RPBE are single points on those structures. optB88-vdW is close kin to rev-vdW-DF2, so their agreement shows little. RPBE has no dispersion, so it binds large fragments too weakly, to the slab and to each other. A star marks what is adsorbed. Energies are electronic, with no zero-point energy unless they say so. PET-MAD ran with D3 dispersion. The slab is Mo48Si24, with its lowest 32 atoms held, in a cell of 1.35 nm² by 25 Å, with a dipole correction. Its k-mesh is 2×2 shifted for structures and 3×3 shifted for energies, which are extrapolated from a Gaussian smearing of 0.2 eV. Each energy had a search for lower electronic states. rev-vdW-DF2's also tested for a magnet, and the other methods have spin only where it found one. In a bond or a structure the slab's atoms are marked (s) and the layer's (l), and z is from the slab's highest atom under the layer alone. Atoms count as bonded within 1.22 times the sum of their covalent radii plus 0.1 Å, and hollows of different stacking aren't told apart. The layer serves as the surface. Its atoms stay near their places in the lowest arrangement found in which all touch the slab, and none of the slab's moves by over about 1.8 Å. Each energy is taken against that layer alone. Whatever the equation names is added to the whole layer. Whether such a layer would form, or last at a process's temperature, isn't tested here.", "the_layer_alone_in_rev-vdW-DF2": {"copies_by_their_bonds": {"Mo to 3 Mo and 3 Si": 8, "Mo to 2 Mo and 2 Si": 8, "Mo to 1 Si": 8}, "contacts_of_bonding_length_between_copies": {"Mo–Mo": 80}}, "known_errors": ["Against 9 binding energies of H, O and small molecules on Ru, Rh and Ir, derived from measurements, the mean absolute error was 0.33 eV (29% of the mean size) in rev-vdW-DF2, 0.49 (43%) in r²SCAN+rVV10, 0.33 (29%) in optB88-vdW and 0.29 (25%) in RPBE. In rev-vdW-DF2, all of them were too strong. RPBE's error is mostly that of NH₃ and two alkanes, which it binds too weakly or not at all. In rev-vdW-DF2, 7 differences between them of over 0.2 eV (0.61 on average) were 25% off, and 100% had the right sign. So rev-vdW-DF2 missed our pass mark (0.2 eV and 25%, with differences under 50% off and 85% right in sign). Trends between faces are barely tested. No measured case had a halogen, a precursor or a large ligand, or was on Mo or a compound.", "In all 26 whole reactions that were checked against tabulated enthalpies (of metal halides, carbonyls and RuO₄), all four methods put the way from the gaseous precursor to the film too far uphill, by a mean 1.6 to 1.9 eV a molecule (47% to 57% of the mean size). Their spread doesn't show this error, and how it's shared among the steps is unknown.", "That check is of clean faces. Among spectators only two values were checked, water's binding among O on Ru and CO's barrier to burning among O on Rh (with 0.44 of a layer, against the measured 0.5), and the mean absolute error was 0.18 eV (20% of the mean size) in rev-vdW-DF2, 0.33 (37%) in r²SCAN+rVV10, 0.18 (21%) in optB88-vdW and 0.27 (30%) in RPBE. These are too few for a pass.", "A lower arrangement may exist. A fragment that is no step's reactant has seldom had such a start.", "Of 161 random states and tops on covered faces, a search twice as long from another seed found one lower by over 0.1 eV for 29 (18%), by 1.12 eV at most, and only a higher one for 25. It found one for 1 of the 2 that had none.", "In 14 random cases with no spin in the narrower cells, VASP's r²SCAN+rVV10 gave the saddles' heights over their two ends within 0.008 eV of this program's on average (1.0% of their mean size), and 0.04 eV at worst."], "search": "The learned potential PET-MAD relaxed 112 starts, and then 96 changes to the lowest. The starts brought the free molecule down onto the layer, and as that could bond its centre to the surface, 72 more were docked. Another learned potential relaxed the lowest again, with more starts. DFT relaxed 3 of the proposed structures.", "run_times": ["a search for a fragment's layers with the learned potential PET-MAD (100 atoms): 3,486 s on 16 vCPUs (AMD EPYC).", "anneals by molecular dynamics, and relaxations with a learned potential, and not DFT (96 atoms): 92 s on one shared H100.", "relaxations with a learned potential, and not DFT, 2 runs (96 to 101 atoms): 1 to 53 s each on one shared H100.", "rev-vdW-DF2 relaxation of a slab in our DFT code, 7 runs (96 to 101 atoms): 214 to 698 s each on 16 vCPUs (AMD EPYC, Intel Xeon).", "rev-vdW-DF2 single point on a slab in our DFT code, with a search for lower electronic states, 3 runs (96 atoms): 31 to 712 s each on 16 vCPUs (AMD EPYC, Intel Xeon).", "a search for a fragment's poses with the learned potential PET-MAD (101 atoms): 2,046 s on 16 vCPUs (Intel Xeon).", "r²SCAN+rVV10 single point on a slab in our DFT code, with a search for lower electronic states (96 atoms): 244 s on 16 vCPUs (AMD EPYC).", "optB88-vdW single point on a slab in our DFT code, with a search for lower electronic states (96 atoms): 159 s on 16 vCPUs (Intel Xeon).", "RPBE single point on a slab in our DFT code, with a search for lower electronic states (96 atoms): 129 s on 16 vCPUs (Intel Xeon)."]}